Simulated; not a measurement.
{"material": "amorphous Ti₄₃Nb₃₈Ge₁₉ oxide", "family": "optical oxide films and glasses", "design": {"base": "Ti", "second": "Nb", "second_percent": 38, "third": "Ge", "third_percent": 19, "fourth": null, "fourth_percent": 0}, "nominal_atomic_percent": {"Ge": 5.96, "Nb": 11.91, "O": 68.65, "Ti": 13.48}, "method": "One cell of this glass, which learned potentials quenched from the melt and DFT then relaxed. One cell's values scatter about the glass's. Springs kept the hot anions from pairing. So fast a quench leaves more disorder than a real glass has, and the composition may really crystallise or unmix. VASP then calculated the cells in r²SCAN+rVV10 at one k-point, without spin. A cell counts as relaxed if no force is over 0.15 eV/Å. A learned potential proposes how the ions follow a strain or a field, and directions in which it slides are pinned. That can leave one cell's modulus a fifth too high. The moduli are Voigt's averages, an upper bound. Neighbours are counted within 1.32 times the cation's usual distance to its three nearest anions, and their means are over the cations. The mean bond length averages each kind of bond's median. The formation energy is from the elements' crystals and molecules, whose runs had their own cutoff and k-meshes, with no correction. The electrons' responses are plain r²SCAN's. The spectrum is of independent electrons on a finer mesh, with the empty bands raised by HSE06's shift. Tauc's line is fitted where α is 30,000 to 200,000 per cm, and no gap is given where it ends well below the cells' lowest transitions. The index is at 633 nm, from ε∞ in a finite field, with that spectrum's dispersion.", "check_against_measurements": {"summary": "Against measurements on dense films and bulk glasses of oxides and oxynitrides, this method's mean error, and its root-mean-square error in a change, were: density 1% low and 5% (45 cases); Young's modulus 18% low and 21% (29 cases); index 1% high and 3% (34 cases); dielectric constant κ 3% low and 37% (76 cases); Tauc gap 13% low and 23% (31 cases, and 1 with no value). Over amorphous materials of all sorts, they were 1% high and 2% for 50 bond lengths, and 1% high and 13% for 53 coordination numbers. No formation energy or thermal conductivity was compared.", "properties": {"density": {"bar": "met", "least_change_taken_as_resolved": "12%"}, "Young's modulus": {"bar": "missed, with an error in a change of 21% (23% among films), against a bar of 11% and 64% for predicting no change", "least_change_taken_as_resolved": "26%"}, "refractive index": {"bar": "missed, with an error in a change of 4.1% among films, against a bar of 3.5% and 19% for predicting no change", "least_change_taken_as_resolved": "7%"}, "dielectric constant κ": {"bar": "missed, with an error in a change of 37% (45% among films), against a bar of 15% and 90% for predicting no change", "least_change_taken_as_resolved": "57%"}, "Tauc gap": {"bar": "missed, with an error in a change of 23%, against a bar of 9% and 39% for predicting no change", "least_change_taken_as_resolved": "26%"}, "mean bond length": {"bar": "missed, with an error in a change of 2.7% among films, against a bar of 2% and 22% for predicting no change", "least_change_taken_as_resolved": "4%"}, "mean coordination number": {"bar": "missed, with an error in a change of 13% (15% among films), against a bar of 10% and 69% for predicting no change", "least_change_taken_as_resolved": "17%"}}}, "atoms_in_the_cell": {"Ge": 6, "Nb": 12, "O": 68, "Ti": 13}, "density_g_per_cm3": 3.889, "youngs_modulus_gpa": 71.925, "mean_coordination": 5.226, "mean_bond_length_angstrom": 1.914, "formation_energy_ev_per_atom": -2.798, "static_dielectric_constant": 18.644, "refractive_index": 2.099, "tauc_gap_ev": 4.267, "bulk_modulus_gpa": 50.805, "shear_modulus_gpa": 28.45, "electronic_dielectric_constant": 4.186, "hse06_gap_between_levels_at_gamma_ev": 4.266, "failures": [], "structure_from_the_learned_potential": {"cubic_cell_side_angstrom": 11.224, "positions_angstrom": {"Ge": [[2.016, 8.41, 7.493], [6.653, 3.606, 2.593], [4.022, 0.272, 10.107], [8.487, 9.884, 7.124], [1.655, 3.608, 7.93], [9.846, 7.598, 9.144]], "Nb": [[0.001, 3.992, 2.319], [0.202, 7.985, 3.572], [3.475, 8.324, 4.532], [1.189, 10.061, 9.976], [3.39, 5.063, 3.438], [6.456, 7.245, 6.066], [5.749, 4.393, 9.158], [7.259, 0.229, 1.945], [9.818, 11.154, 4.276], [4.868, 8.109, 9.413], [5.99, 11.129, 4.93], [10.55, 3.448, 10.218]], "O": [[7.295, 5.29, 8.842], [8.965, 4.263, 11.054], [10.123, 3.34, 3.61], [2.468, 4.874, 8.799], [3.409, 8.726, 2.689], [4.302, 9.924, 9.357], [5.131, 4.42, 2.354], [4.895, 7.107, 4.903], [9.478, 1.706, 9.93], [4.812, 1.638, 9.388], [5.06, 3.914, 7.511], [1.465, 8.833, 4.533], [9.325, 9.263, 8.678], [7.868, 3.078, 6.811], [0.896, 7.202, 6.947], [1.263, 9.868, 8.086], [8.426, 0.212, 8.263], [9.764, 10.16, 5.966], [5.377, 3.835, 11.005], [2.597, 6.463, 4.319], [4.037, 3.934, 4.811], [7.461, 0.485, 11.096], [6.963, 9.483, 1.675], [4.884, 5.962, 9.788], [2.689, 2.529, 7.026], [4.404, 7.722, 0.108], [7.016, 2.674, 9.379], [0.012, 2.942, 0.785], [10.457, 5.512, 1.712], [5.082, 1.329, 5.792], [11.001, 6.421, 4.517], [7.93, 4.748, 2.307], [3.227, 8.847, 6.373], [7.86, 8.231, 6.848], [2.065, 9.194, 0.14], [3.793, 6.257, 1.974], [7.344, 7.638, 4.314], [8.585, 7.488, 1.772], [6.957, 10.589, 6.436], [9.893, 9.161, 3.413], [2.212, 6.282, 0.079], [2.795, 7.67, 8.91], [9.742, 6.389, 7.788], [10.879, 10.881, 10.439], [0.232, 0.277, 3.916], [8.962, 0.628, 2.444], [9.49, 3.695, 8.47], [8.907, 9.616, 11.218], [7.647, 10.406, 3.911], [7.115, 3.081, 4.188], [0.277, 7.863, 9.662], [4.901, 0.571, 0.404], [4.818, 9.794, 4.645], [0.756, 4.424, 6.634], [6.833, 2.292, 1.426], [5.918, 0.751, 3.163], [8.87, 7.018, 10.479], [9.459, 4.775, 5.806], [2.288, 0.374, 10.13], [1.85, 4.161, 2.857], [5.361, 7.59, 7.663], [1.034, 7.616, 2.027], [0.059, 5.131, 9.951], [6.582, 8.529, 9.99], [9.21, 1.48, 5.27], [0.686, 2.686, 9.036], [7.007, 5.559, 6.289], [6.676, 6.306, 0.626]], "Ti": [[5.028, 5.767, 0.556], [8.736, 3.167, 4.994], [7.742, 8.331, 0.215], [8.476, 4.892, 7.407], [8.041, 8.649, 3.105], [6.043, 1.894, 10.909], [2.807, 7.862, 1.174], [9.044, 11.05, 10.059], [11.037, 5.887, 6.29], [4.267, 2.866, 6.259], [8.654, 5.642, 0.932], [1.581, 6.26, 9.726], [8.388, 2.132, 8.355]]}}, "structure_relaxed_by_dft": {"cubic_cell_side_angstrom": 11.166, "positions_angstrom": {"Ge": [[1.955, 8.409, 7.402], [6.612, 3.573, 2.653], [3.982, 0.306, 9.986], [8.482, 9.911, 7.077], [1.626, 3.578, 7.895], [9.808, 7.538, 9.089]], "Nb": [[0.129, 4.098, 2.407], [0.326, 7.877, 3.557], [3.376, 8.292, 4.484], [1.172, 9.993, 9.902], [3.55, 5.244, 3.604], [6.292, 7.274, 5.888], [5.573, 4.315, 9.092], [7.197, 0.139, 1.935], [9.808, 11.048, 4.233], [4.841, 8.073, 9.29], [5.952, 10.915, 4.934], [10.526, 3.455, 10.26]], "O": [[7.128, 5.202, 8.782], [8.917, 4.215, 11.049], [10.138, 3.379, 3.621], [2.504, 4.829, 8.744], [3.509, 8.878, 2.712], [4.34, 9.92, 9.219], [5.113, 4.449, 2.446], [4.627, 6.696, 4.765], [9.446, 1.726, 9.987], [4.756, 1.722, 9.316], [5.049, 3.779, 7.39], [1.456, 8.977, 4.472], [9.248, 9.172, 8.605], [7.841, 3.044, 6.8], [0.858, 7.187, 6.849], [1.177, 9.851, 8.005], [8.472, 0.24, 8.286], [9.806, 10.094, 5.949], [5.272, 3.835, 10.989], [2.316, 6.669, 4.182], [3.951, 3.859, 4.826], [7.368, 0.478, 11.071], [6.898, 9.349, 1.659], [4.805, 5.951, 9.72], [2.622, 2.441, 7.009], [4.452, 7.757, 0.096], [6.957, 2.683, 9.395], [0.157, 3.057, 0.848], [10.43, 5.551, 1.741], [4.794, 1.062, 5.667], [10.909, 6.302, 4.445], [7.906, 4.702, 2.365], [3.195, 8.887, 6.309], [7.613, 8.396, 6.628], [2.167, 9.185, 0.083], [3.869, 6.358, 2.029], [7.199, 7.392, 4.124], [8.583, 7.44, 1.709], [7.114, 10.919, 6.356], [9.892, 8.973, 3.455], [2.352, 6.265, 0.077], [2.757, 7.68, 8.824], [9.633, 6.385, 7.705], [10.83, 10.791, 10.468], [0.254, 0.213, 3.774], [8.897, 0.576, 2.427], [9.409, 3.739, 8.499], [8.811, 9.564, 0.001], [7.645, 10.241, 3.896], [7.079, 2.945, 4.212], [0.298, 7.832, 9.619], [4.813, 0.577, 0.375], [5.209, 9.216, 4.921], [0.739, 4.394, 6.599], [6.716, 2.24, 1.496], [5.805, 0.535, 3.155], [8.842, 6.942, 10.422], [9.375, 4.741, 5.792], [2.248, 0.391, 9.987], [1.946, 4.404, 2.962], [5.228, 7.532, 7.53], [1.096, 7.675, 1.942], [0.097, 5.148, 9.922], [6.59, 8.423, 9.817], [9.302, 1.466, 5.234], [0.643, 2.677, 9.01], [6.957, 5.649, 6.256], [6.651, 6.259, 0.609]], "Ti": [[4.98, 5.771, 0.557], [8.749, 3.119, 4.969], [7.666, 8.24, 0.164], [8.353, 4.883, 7.378], [8.019, 8.515, 3.09], [5.978, 1.905, 10.902], [2.892, 7.912, 1.187], [9.014, 11.023, 10.069], [10.94, 5.844, 6.229], [4.186, 2.695, 6.201], [8.631, 5.6, 0.983], [1.63, 6.23, 9.693], [8.354, 2.178, 8.379]]}}, "run_times": ["melt and quench on the learned potential PET-MAD-S 1.6 (with VASP's single points, to correct its pressure), 6 runs (99 to 102 atoms): 8,133 to 9,886 s each on 4 vCPUs (AMD EPYC).", "r²SCAN+rVV10 relaxation in VASP, 6 runs (99 to 102 atoms): 585 to 2,687 s each on 16 vCPUs (AMD EPYC).", "r²SCAN response to a field in VASP, 4 runs (99 to 102 atoms): 1,960 to 4,934 s each on 16 vCPUs (AMD EPYC, Intel Xeon).", "r²SCAN response to a field in VASP (again, by damped steps, as the Born charges had missed their sum rule) (99 atoms): 5,835 s on 16 vCPUs (AMD EPYC).", "r²SCAN+rVV10 force constants in VASP, 4 runs (99 to 102 atoms): 1,033 to 2,098 s each on 16 vCPUs (AMD EPYC, Intel Xeon).", "r²SCAN+rVV10 elastic constants in VASP, 6 runs (99 to 102 atoms): 2,124 to 3,915 s each on 16 vCPUs (AMD EPYC, Intel Xeon).", "HSE06 levels in VASP, 4 runs (99 to 102 atoms): 323 to 449 s each on 16 vCPUs (AMD EPYC, Intel Xeon).", "r²SCAN optical spectrum in VASP, 4 runs (99 to 102 atoms): 631 to 1,156 s each on 16 vCPUs (AMD EPYC, Intel Xeon)."]}